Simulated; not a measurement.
{"property": "energy of a planar fault", "host": "ZnSe", "host_structure": "zinc-blende", "fault": "antiphase boundary on (1 1 0)", "condition": "+2% of biaxial strain", "series": ["The antiphase boundary on (1 1 0) in zinc-blende ZnSe, by biaxial strain"], "definition": "The energy is the excess over the perfect crystal, for each unit of the fault's area. The two elements change places across the boundary, so that as built like atoms bond, as many of each. As it relaxed, its two sides moved 0.7 Å sideways from the ideal structure's. The strain lies in the fault's plane, and the crystal is free along the normal.", "method": "r²SCAN, with plane waves and PAW, in a periodic cell of 60 atoms with no vacuum, and two boundaries in its 60 Å. Its structure was searched for in the unstrained neutral crystal. The learned potential PET-MAD relaxed 4 shaken starts, and 4 in cells doubled in the plane. r²SCAN relaxed the ideal structure, the potential's lowest and a shake of the best, with the atoms and the cell's third vector free. No atom was added or removed. The best was then shaken and relaxed again with the biaxial strain, so a quite different form that this favours would be missed. The plane waves faded out smoothly about a cutoff of 450 eV, with Gaussian smearing of 0.01 eV, and energies are taken to zero width. It was relaxed on 7×5×1 k-points, and its energy is on 11×8×1. The DFT code's search for lower electronic states ran on each final structure, and included magnetic ones. HSE06, PBEsol and LDA repeated it as single points on r²SCAN's structures, at 300, 300 and 300 eV. The structures were scaled by 0.994 for PBEsol and 0.983 for LDA, which brings the pure host to that functional's own volume. HSE06 took the coarser mesh, and its energies add r²SCAN's change from that to the finer one. TASK gave band edges alone. There is no spin–orbit coupling, and no vibration or temperature. Neighbours are listed out to 2.99 Å, or to 1.22 times the nearest one's distance if that is more.", "known_errors": "Boundaries of this sort haven't been checked against measurements. Cells half as long again moved 14 faults' energies by 1.2 mJ/m² (0.5%) on average, and at most by 9 (2.5%). A search with about three times the starts changed none of 19 boundaries drawn at random. The effect of strain or of carriers hasn't been checked against measurements.", "doubts": ["Some of these results are doubtful; see the notes after them."], "fault_energy_mJ_per_m2": {"r2SCAN": 1837, "HSE06": 1876, "PBEsol": 1663, "LDA": 1726}, "agreement": "The methods agree on the sign. They span 213, or 12% of their mean size.", "band_edges": {"about": "These are one-electron levels of the repeated cell, with no exciton. Each shift is from the perfect crystal's edge, aligned by the atoms' potentials midway between faults, and a narrowing over the gap means that the bands overlap. r²SCAN looked for the edges at the crystal's valleys and along lines of the plane's zone, and the other functionals took its best k-points, which are in the cell's first two reciprocal vectors. A share is a level's within 4 Å of a fault's middle, where 27% of the atoms lie. A level that the fault binds weakly or repels depends on the faults' spacing. A shift away from the gap comes from the repetition, and a lone fault has none. Against 12 measured falls of an exciton's energy at stacking faults, HSE06's narrowing had a median error of 23% (0.03 eV). It was within 15% for six of seven faults in 4H-SiC and 78% too large for the (4,1) fault, and 31 to 52% too small in GaN, ZnO and GaAs. Other boundaries' levels weren't checked. Cells half as long again moved five narrowings by 0.02 eV (14%) on average, and more than doubled 3C-SiC's, which is polar.", "HSE06": {"perfect_gap_eV": 2.164, "narrowing_eV": 1.009, "last_filled_level": {"shift_eV": 0.801, "share_near_a_fault": 0.93, "k_in_the_plane": [0.5, 0.0]}, "first_empty_level": {"shift_eV": -0.208, "share_near_a_fault": 0.47, "k_in_the_plane": [0.0, 0.0]}}, "r2SCAN": {"perfect_gap_eV": 1.629, "narrowing_eV": 0.892, "last_filled_level": {"shift_eV": 0.658, "share_near_a_fault": 0.83, "k_in_the_plane": [0.225, 0.0]}, "first_empty_level": {"shift_eV": -0.234, "share_near_a_fault": 0.49, "k_in_the_plane": [0.0, 0.0]}}, "TASK": {"perfect_gap_eV": 2.684, "narrowing_eV": 1.417, "last_filled_level": {"shift_eV": 0.804, "share_near_a_fault": 0.85, "k_in_the_plane": [0.225, 0.0]}, "first_empty_level": {"shift_eV": -0.613, "share_near_a_fault": 0.75, "k_in_the_plane": [0.0, 0.0]}}, "agreement_on_the_narrowing": "The methods agree on the sign. They span 0.525, or 47% of their mean size."}, "at_the_fault_r2SCAN": {"energy_for_each_cell_of_the_plane_meV": 2708.5, "area_of_that_cell_ang2": 23.62, "on_the_coarser_mesh_mJ_per_m2": 1837, "expansion_along_the_normal_ang": 0.164, "nearest_inequivalent_atoms": [{"element": "Zn", "height_ang": -5.06, "neighbours_ang": "1 Se at 2.441, 1 Se at 2.458, 2 Se at 2.484", "bader_charge_e": 0.83}, {"element": "Se", "height_ang": -4.98, "neighbours_ang": "1 Zn at 2.478, 3 Zn at 2.484", "bader_charge_e": -0.84}, {"element": "Se", "height_ang": -3.11, "neighbours_ang": "1 Zn at 2.441, 2 Zn at 2.464, 1 Zn at 2.496", "bader_charge_e": -0.84}, {"element": "Zn", "height_ang": -3.02, "neighbours_ang": "2 Se at 2.464, 1 Se at 2.485, 1 Se at 2.545", "bader_charge_e": 0.83}, {"element": "Se", "height_ang": -1.09, "neighbours_ang": "1 Se at 2.416, 1 Zn at 2.545, 2 Zn at 2.615", "bader_charge_e": -0.45}, {"element": "Zn", "height_ang": -0.88, "neighbours_ang": "1 Zn at 2.329, 1 Se at 2.496, 2 Se at 2.615", "bader_charge_e": 0.46}]}, "perfect_crystal_r2SCAN": {"space_group": "F-43m (216)", "unstrained_cell_to_which_the_indices_refer": {"a_ang": 5.667, "b_ang": 5.667, "c_ang": 5.667, "alpha": 90.0, "beta": 90.0, "gamma": 90.0}, "bulk_modulus_at_fixed_shape_and_sites_GPa": 65, "unstrained_gap_eV": 1.88, "stress_xx_yy_zz_GPa_tension_positive": [2.7, 2.0, 0.0], "atoms": [{"element": "Zn", "neighbours_ang": "2 Se at 2.466, 2 Se at 2.486", "bader_charge_e": 0.84}, {"element": "Se", "neighbours_ang": "2 Zn at 2.466, 2 Zn at 2.486", "bader_charge_e": -0.84}]}, "structure_r2SCAN": {"space_group": "Pmma (51)", "cell_ang": [[4.087, 0.0, 0.0], [0.0, 5.78, 0.0], [0.0, 0.0, 59.612]], "atoms_ang": ["Zn 2.043 3.257 0.821", "Se -0.001 4.673 0.827", "Zn -0.001 0.366 2.808", "Se 2.043 1.781 2.793", "Zn 2.043 3.258 4.762", "Se -0.001 4.674 4.789", "Zn -0.001 0.368 6.775", "Se 2.043 1.781 6.730", "Zn 2.043 3.265 8.690", "Se -0.001 4.676 8.769", "Zn -0.001 0.426 10.728", "Se 2.043 1.799 10.642", "Zn 2.043 2.929 12.868", "Se -0.001 4.546 12.657", "Se -0.001 -0.207 14.844", "Zn 2.043 1.410 14.633", "Se 2.043 2.540 16.859", "Zn -0.001 3.914 16.773", "Se -0.001 -0.336 18.732", "Zn 2.043 1.074 18.811", "Se 2.043 2.559 20.771", "Zn -0.001 3.972 20.726", "Se -0.001 -0.335 22.712", "Zn 2.043 1.081 22.739", "Se 2.043 2.558 24.708", "Zn -0.001 3.973 24.694", "Se -0.001 -0.334 26.674", "Zn 2.043 1.082 26.681", "Se 2.043 2.558 28.653", "Zn -0.001 3.973 28.653", "Se -0.001 -0.334 30.633", "Zn 2.043 1.082 30.626", "Se 2.043 2.558 32.599", "Zn -0.001 3.973 32.613", "Se -0.001 -0.335 34.595", "Zn 2.043 1.081 34.568", "Se 2.043 2.559 36.536", "Zn -0.001 3.972 36.581", "Se -0.001 -0.336 38.575", "Zn 2.043 1.074 38.496", "Se 2.043 2.540 40.448", "Zn -0.001 3.914 40.534", "Se -0.001 -0.207 42.463", "Zn 2.043 1.410 42.674", "Zn 2.043 2.929 44.439", "Se -0.001 4.546 44.650", "Zn -0.001 0.426 46.579", "Se 2.043 1.799 46.665", "Zn 2.043 3.265 48.617", "Se -0.001 4.676 48.538", "Zn -0.001 0.368 50.532", "Se 2.043 1.781 50.577", "Zn 2.043 3.258 52.545", "Se -0.001 4.674 52.518", "Zn -0.001 0.366 54.499", "Se 2.043 1.781 54.514", "Zn 2.043 3.257 56.486", "Se -0.001 4.673 56.480", "Zn -0.001 0.366 58.459", "Se 2.043 1.781 58.459"]}, "notes_on_the_results": {"doubts": ["This boundary is only metastable. "]}, "run_times": ["r²SCAN relaxation of the perfect crystal, in the DFT code (2 atoms): 9 s on 8 vCPUs (AMD EPYC).", "a search of a boundary's structures on the learned potential PET-MAD (60 atoms): 50 s on 16 vCPUs (AMD EPYC).", "r²SCAN relaxation of a fault, with single points of it and of the perfect crystal, in the DFT code (60 atoms): 1,029 s on 16 vCPUs (AMD EPYC).", "r²SCAN relaxation of a fault under its strain or carriers, with single points of it and of the perfect crystal, in the DFT code (60 atoms): 2,409 s on 16 vCPUs (Intel Xeon).", "HSE06 single points on r²SCAN's structures, in the DFT code (60 atoms): 1,271 s on 16 vCPUs (Intel Xeon).", "PBEsol search for the perfect crystal's volume, in the DFT code (2 atoms): 4 s on 8 vCPUs (AMD EPYC).", "PBEsol single points on r²SCAN's structures, in the DFT code (60 atoms): 192 s on 16 vCPUs (AMD EPYC).", "LDA search for the perfect crystal's volume, in the DFT code (2 atoms): 4 s on 8 vCPUs (AMD EPYC).", "LDA single points on r²SCAN's structures, in the DFT code (60 atoms): 457 s on 16 vCPUs (Intel Xeon).", "TASK single points on r²SCAN's structures, in the DFT code (60 atoms): 510 s on 32 vCPUs (Intel Xeon)."]}